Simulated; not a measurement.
{"formula": "IrPdIn2", "space_group": "P4/mmm", "property": "electric field gradients and quadrupole couplings", "method": {"name": "r²SCAN", "program": "dft", "known_error": "These runs use's own PAW data, which differ from the ground state's."}, "notes": ["The gradients are for atoms at rest. Vzz is the tensor's principal value of largest size. A coupling is the size of eQVzz/h, for the isotope's tabulated quadrupole moment Q (Stone, IAEA, INDC(NDS)-0833, 2021).", "Spin–orbit coupling is left out, which can move the gradients at and beside Ir and In. In our tests it moved some heavy elements' by next to nothing, and Bi's in Bi₂Se₃ by over half."], "caution": "Some of these results are doubtful; see the notes after them.", "structure": {"cell": {"a": 4.709, "c": 3.081}, "sites": [["Ir", "1a", 0, 0, 0], ["Pd", "1c", 0.5, 0.5, 0], ["In", "2e", 0, 0.5, 0.5]], "relaxed_in": "r²SCAN", "starting_structure": "a calculated one from the Alexandria database"}, "values": {"sites": {"Ir": {"Vzz_1e21_V_per_m2": -4.99, "asymmetry": 0.0, "Vzz_axis": "along c (towards a neighbouring Ir)", "isotope": "191Ir", "quadrupole_coupling_size_MHz": 98.4, "highest_NQR_line_MHz": 49.2}, "Pd": {"Vzz_1e21_V_per_m2": null}, "In": {"Vzz_1e21_V_per_m2": -7.47, "asymmetry": 0.83, "isotope": "115In", "quadrupole_coupling_size_MHz": 140, "highest_NQR_line_MHz": 21.9}}}, "ground_state": {"method": "r²SCAN", "program": "dft", "energy_above_hull_meV_per_atom": 55, "magnetic_order": "none"}, "notes_on_the_results": {"notes": ["In 10²¹ V/m², Vzz comes out as +0.1 (asymmetry 0.00) at Pd. That isn't given as a value, since it changes much with the k-points.", "By Löwdin's projections in the DFT code, Ir's d orbitals hold 8.28 electrons, and dxy + dx²−y² − (dxz + dyz)/2 − dz² is +0.11, with z along the axis of Vzz. These counts move charge from anions to cations, so they compare only between sites with like neighbours, and to about 0.03 electron. A positive imbalance makes Vzz more positive, but uneven p orbitals, which aren't counted, often outweigh it.", "The gradient at Ir is less sure than the known error says.", "At In, a coarser mesh of k-points may change the gradient by up to a quarter, or by 0.04 × 10²¹ V/m² where it is small.", "Where the asymmetry is near 1, Vzz's sign and axis say little."]}, "run_times": {"this_property": ["r²SCAN single point with electric field gradients (4 atoms, 14,450 k-points): 54 s on 4 vCPUs (Intel Xeon).", "r²SCAN single point with electric field gradients on a coarser k-mesh as a check (4 atoms, 5,746 k-points): 23 s on 4 vCPUs (Intel Xeon).", "r²SCAN single point (4 atoms, 2,940 k-points): 13 s on 4 vCPUs (AMD EPYC).", "Together these used 6.0 vCPU-minutes."]}}